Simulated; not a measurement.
{"formula": "RuIr3O8", "space_group": "Immm", "property": "optical response and colour of a metal", "method": {"name": "r²SCAN", "program": "dft", "known_error": "In our tests on 21 metals, its reflectance near 633 nm missed the measured one by 4 percentage points in the median, but by 19 to 28 in copper, TiN and AuAl₂, and in an earlier test by 38 in VN."}, "notes": ["The spectrum is that of independent particles, without local fields or spin–orbit coupling. The free electrons' damping isn't calculated, but taken as 0.1 eV. The transitions between bands are smeared by 0.1 eV, and their lifetimes, which would smooth peaks and dips, are left out.", "A reflectance is a flat surface's at normal incidence, and the colour is that of its mirror reflection in daylight. They and ε are means over polarisations. The film is free-standing and has that mean ε, and the sunlight is AM1.5G. The sphere is far smaller than the wavelength, and a value for a range is a mean over photon energy. The dip is the lowest clear local minimum from 390 to 750 nm, and its place is only rough.", "These are the figures of the magnetic order that is given, and can change much with that order. The plasma energy and colour can be far off if the moments are false.", "The lowest plasmon is taken as the first energy at which ε₁ rises through zero with an ε₂ under 2, or under 5 if that zero is sharp. The strongest peak of energy loss can lie far higher. Over 8 eV ε₁ often grazes zero, so the plasmon can be many eV wide, and another zero could have counted. Its energy hasn't been tested against measurement.", "The remaining notes are on the crystal's structure and ground state.", "Without a U, r²SCAN can turn an insulating oxide or halide with moments into a metal.", "The magnetic orders were compared without spin–orbit coupling, which is strong on Ru, and can change which is lowest.", "r²SCAN can give a metal moments that are too large, or that the real one lacks, and can choose the wrong order."], "structure": {"cell": {"a": 6.301, "b": 6.342, "c": 6.346}, "sites": [["Ru", "2a", 0, 0, 0], ["Ir", "2b", 0, 0.5, 0.5], ["Ir", "4f", 0.2509, 0.5, 0], ["O", "4i", 0, 0, 0.3077], ["O", "4j", 0.5, 0, 0.3081], ["O", "8n", 0.2493, 0.1918, 0]], "relaxed_in": "r²SCAN", "starting_structure": "an ordered model of a disordered alloy, made by putting other elements into a structure from the Materials Project or the Crystallography Open Database and relaxing it with the learned potential PET-OMat"}, "values": {"unscreened_plasma_energy_of_free_electrons_eV": 3.04, "least_unscreened_plasma_energy_over_polarisations_eV": 2.59, "polarisation_of_plasmon_and_onset": "along c", "lowest_plasmon_eV": 8.7, "interband_onset_eV": null, "reflectance_percent": {"450 nm": 16, "550 nm": 17, "633 nm": 35, "650 nm": 38}, "permittivity_at_633_nm": {"ε1": -1.3, "ε2": 4.5}, "dip_in_reflectance": {"wavelength_nm": 500, "reflectance_percent": 13}, "interband_ε2": {"0.5 eV": 38, "0.75 eV": 17, "1 eV": 13, "1.25 eV": 11, "1.5 eV": 9.9, "2 eV": 4.0, "3 eV": 2.9, "5 eV": 5.4}, "plasmonic_quality_−ε1/ε2_at_633_nm": 0.29, "colour_CIELAB": {"L*": 52, "a*": 21, "b*": 8, "C*": 22}, "sunlight_absorbed_by_an_opaque_piece_percent": 59, "daylight_through_a_10_nm_film_percent": 75, "width_of_hyperbolic_range_eV": 0.0, "absorption_of_a_small_sphere_in_water_um2_per_um3": {"400 to 700 nm": 17, "700 to 1350 nm": 14}, "mean_interband_ε2_from_800_to_2500_nm": 16}, "ground_state": {"method": "r²SCAN", "program": "dft", "energy_above_hull_meV_per_atom": 0, "magnetic_order": "ferromagnetic"}, "notes_on_the_results": {"notes": ["The free electrons' plasma energy is 3.04 eV (2.6 along a, 3.1 along b and 3.4 along c). The plasmon is given for light polarised along c, where the crystal conducts best. That polarisation's ε₁ first rises through zero at 1.95 eV, but with an ε₂ of 3.6 that is too damped to count as a plasmon. With such a loss a zero counts only if its width is under a fifth of its energy, and this one's width is 1.18 eV. The lowest zero that is sharp, or has little loss, is the plasmon at 8.70 eV.", "Up to 8 eV, the mean ε₂ of the transitions between bands has a local peak of 6.2 at 3.5 eV. For light polarised along c, the ε₂ of the transitions between bands is already over 1 at 0.3 eV, the lowest energy that is looked at, so no onset is given. A clear window, in which it stays under 1 just above the plasmon, is looked for only where the plasmon lies under 5 eV.", "At 633 nm, by axis, ε is −3.5 + 6.4i along a, −0.46 + 3.5i along b and 0.05 + 3.6i along c. Depending on the polarisation, it reflects 50% along a, 29% along b and 26% along c, a contrast of 24 points.", "Between 0.5 and 5 eV, a small sphere of it in water absorbs with its most prominent peak at 2.00 eV, where its cross-section for each volume is 32 μm² per μm³ and ε is −3.1 + 5.6i for the polarisation that absorbs most. The sphere's plasmon needs ε₁ near −3.5 and a small ε₂.", "From 1.12 eV to 1.53 eV, ε₁ is negative for one polarisation and positive for another, and that is the widest of several such stretches. But to count as hyperbolic it has to be larger in size than ε₂ in both, and no such range is 0.05 eV wide. Within that stretch it comes nearest at 1.44 eV, where ε is 1.4 + 14i along a, −3.4 + 7.9i along b and −2.2 + 7.9i along c."]}, "run_times": {"this_property": ["r²SCAN single point with independent-particle optics (12 atoms, 768 k-points, 63 empty bands, spin-polarised): 36 min on 16 vCPUs (AMD EPYC)."]}}